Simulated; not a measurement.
{"material": "Immm Nb₃B₄(001) on Fm-3m Co₂MnSi(110)", "family": "joints between two conductors", "design": {"substrate": "Co2MnSi", "film": "Nb3B4", "fit": 1}, "method": "One abrupt interface between two stoichiometric slabs in vacuum, at 0 K, with the film strained to the substrate. Indices are on the axes of each space group's standard setting. Each crystal was relaxed beforehand in r²SCAN+rVV10 in VASP. The learned potential PET-MAD ranked its faces and endings, and with D3 chose the arrangement, and but for magnetic metals and some other magnets set the film's thinning and inner displacements and each slab's far face, which DFT holds as they are. r²SCAN+rVV10 in our DFT code (PAW, 480 eV, dipole correction) relaxed up to 6 Å on each side of the interface, and the same atoms of each slab alone, for up to three pairs of endings. The values are those of the pair with the highest work of separation less the cost of its two cuts, which is the potential's less what the bare slabs gain in DFT.", "check_against_measurements": {"summary": "The works were compared with published values for 30 pairs. The 6 pairs of solid elements, whose values rest on estimated surface energies, were 0.27 J/m² off (root mean square), but the 24 of a metal on a carbide, nitride or boride, mostly measured as liquid drops and then raised by 28% (the median by which the solid metals' calculated surface energies exceed their liquids' measured surface tensions), were 1.3 J/m² too high on average, and their differences hardly beat predicting none (1.15 against 1.26 J/m²). The work functions of 41 faces, nearly all of elements, were 0.31 eV off, and 0.11 eV too low on average. Works between other compounds, and the distance, are unchecked. About a fifth of the library was added after this comparison: most of its magnets, ordered alloys and semimetals, every crystal of over 24 atoms, and those with Pr, Nd or a noble gas.", "properties": {"work of separation": {"bar": "missed, with an error in a change of 1.18 J/m², against a bar of 0.45 and 1.44 for predicting no change", "least_change_taken_as_resolved": "1.45 J/m²"}, "contact potential": {"bar": "missed, with an error in a change of 0.41 eV, against a bar of 0.30 and 0.82 for predicting no change", "least_change_taken_as_resolved": "0.45 eV"}}}, "warnings": ["Nothing tests how far the two crystals would react in time, or whether this interface could be grown. Other faces, endings or oxygen contents can give very different values."], "caution": "Some of these results are doubtful; see the notes after them.", "substrate": {"formula": "Co2MnSi", "space_group": "Fm-3m", "lattice_lengths_A": [5.573, 5.573, 5.573], "face": "(110)", "cells_in_the_ending": 1, "outer_planes_before_relaxing": "Co₂MnSi, Co₂MnSi at 2.0 Å", "on_the_relaxed_bare_face": "each element's outermost atom lies at a depth of 0.0 Å for Mn, 0.1 Å for Co and 0.2 Å for Si", "bare_work_function_eV": 4.79}, "film": {"formula": "Nb3B4", "space_group": "Immm", "lattice_lengths_A": [3.141, 3.298, 14.069], "face": "(001)", "cells_in_the_ending": 1, "outer_planes_before_relaxing": "Nb, B at 0.7 Å, B at 1.7 Å, Nb at 2.6 Å", "on_the_relaxed_bare_face": "each element's outermost atom lies at a depth of 0.0 Å for Nb and 0.6 Å for B", "note": "The lattice lengths are the unstrained crystal's, and the bare levels the strained film's.", "bare_work_function_eV": 3.83}, "fit": "6 cells of Nb₃B₄(001) on 3 of Co₂MnSi(110), with [010] along [1-1-2], in 65.9 Å² and 156 atoms; the film is strained by +3.5% and +2.4% in the plane and −1.2% along its normal", "values": {"work_of_separation_J_per_m2": 4.0, "shortest_distance_across_A": 2.35, "contact_potential_eV": -0.97}, "standard_errors": {}, "definitions": {"work_of_separation_J_per_m2": "The energy to part the interface into two relaxed slabs, with the film still strained.", "shortest_distance_across_A": "The shortest distance between an atom of the substrate and one of the film.", "contact_potential_eV": "The film's work function less the substrate's, on the bare faces that join."}, "search": ["the learned potential PET-MAD, with D3's dispersion, relaxed 32 placings, and has a work of separation of 4.20 J/m² for this one", "Co₂MnSi ends, before relaxing and in one cell of its face, in Co₂MnSi, Co₂MnSi at 2.0 Å", "Nb₃B₄ ends, before relaxing and in one cell of its face, in Nb, B at 0.7 Å, B at 1.7 Å, Nb at 2.6 Å", "the potential has no spin, and was given Ni in place of Co", "in the search, ferromagnetic Co₂MnSi kept its bulk's structure throughout"], "other_endings": [], "bonding": "shortest distance across 2.35 Å (Nb–Co, the film's atom first); contacts within 1.17 times their covalent radii and 0.7 Å of both atoms' shortest: Nb–Co 15.2 per nm² at 2.35–3.05 Å, Nb–Mn 6.1 per nm² at 2.49–3.02 Å, Nb–Si 6.1 per nm² at 2.60–3.12 Å", "structure": {"cell_A": [[3.941, 5.573, 0.0], [-7.881, 5.573, 0.0], [0.0, 0.0, 38.4]], "symbols": "Co Co Mn Si Co Co Mn Si Co Co Mn Si Co Co Mn Si Co Co Mn Si Co Co Mn Si Co Co Mn Si Co Co Mn Si Co Co Mn Si Co Co Mn Si Co Co Mn Si Co Co Mn Si Co Co Mn Si Co Co Mn Si Co Co Mn Si Co Co Mn Si Co Co Mn Si Co Co Mn Si Nb B B Nb B B Nb Nb B B Nb B B Nb Nb B B Nb B B Nb Nb B B Nb B B Nb Nb B B Nb B B Nb Nb B B Nb B B Nb Nb B B Nb B B Nb Nb B B Nb B B Nb Nb B B Nb B B Nb Nb B B Nb B B Nb Nb B B Nb B B Nb Nb B B Nb B B Nb", "substrate_atoms": 72, "positions_from_the_learned_potential_A": [[-3.94, 9.75, 7.17], [-3.94, 6.97, 7.17], [-1.97, 8.36, 7.17], [-1.97, 5.57, 7.17], [-1.97, 6.97, 9.14], [-1.97, 9.75, 9.14], [-3.94, 5.57, 9.14], [-3.94, 8.36, 9.14], [-3.94, 9.75, 11.11], [-3.94, 6.97, 11.11], [-1.97, 8.36, 11.11], [-1.97, 5.57, 11.11], [-1.97, 6.97, 13.08], [-1.97, 9.75, 13.08], [-3.94, 5.57, 13.08], [-3.94, 8.36, 13.08], [-3.94, 9.75, 15.05], [-3.94, 6.97, 15.05], [-1.97, 8.36, 15.05], [-1.97, 5.57, 15.05], [-1.97, 6.97, 17.02], [-1.97, 9.75, 17.02], [-3.94, 5.57, 17.02], [-3.94, 8.36, 17.02], [-0.0, 4.18, 7.17], [-0.0, 1.39, 7.17], [1.97, 2.79, 7.17], [-5.91, 5.57, 7.17], [-5.91, 6.97, 9.14], [1.97, 4.18, 9.14], [-0.0, 0.0, 9.14], [-0.0, 2.79, 9.14], [-0.0, 4.18, 11.11], [-0.0, 1.39, 11.11], [1.97, 2.79, 11.11], [-5.91, 5.57, 11.11], [-5.91, 6.97, 13.08], [1.97, 4.18, 13.08], [-0.0, 0.0, 13.08], [-0.0, 2.79, 13.08], [0.0, 4.18, 15.05], [-0.0, 1.39, 15.05], [1.97, 2.79, 15.05], [-5.91, 5.57, 15.05], [-5.91, 6.97, 17.02], [1.97, 4.18, 17.02], [0.0, 0.0, 17.02], [-0.0, 2.79, 17.02], [-3.94, 4.18, 7.17], [-0.0, 6.97, 7.17], [-1.97, 2.79, 7.17], [1.97, 5.57, 7.17], [-1.97, 1.39, 9.14], [-1.97, 4.18, 9.14], [-0.0, 5.57, 9.14], [-0.0, 8.36, 9.14], [-3.94, 4.18, 11.11], [-0.0, 6.97, 11.11], [-1.97, 2.79, 11.11], [1.97, 5.57, 11.11], [1.97, 6.97, 13.08], [-1.97, 4.18, 13.08], [-0.0, 5.57, 13.08], [-3.94, 2.79, 13.08], [-3.94, 4.18, 15.05], [-0.0, 6.97, 15.05], [-1.97, 2.79, 15.05], [1.97, 5.57, 15.05], [1.97, 6.97, 17.02], [-1.97, 4.18, 17.02], [-0.0, 5.57, 17.02], [-0.0, 8.36, 17.02], [-3.91, 3.8, 31.23], [-4.24, 6.12, 30.56], [-2.93, 5.19, 29.63], [-5.23, 4.73, 28.75], [-5.56, 7.05, 27.85], [-2.27, 8.91, 26.9], [-6.54, 5.66, 26.2], [-4.24, 6.13, 24.37], [-3.91, 3.8, 23.67], [-5.23, 4.73, 22.72], [-0.96, 7.98, 21.83], [-5.23, 4.73, 20.91], [-6.55, 5.66, 20.05], [-2.25, 8.9, 19.25], [-1.94, 6.59, 31.23], [-2.27, 8.91, 30.56], [-0.96, 7.98, 29.63], [-3.26, 7.52, 28.75], [-3.59, 9.84, 27.85], [-4.24, 6.13, 26.9], [-4.57, 8.45, 26.2], [-2.27, 8.91, 24.37], [-1.94, 6.59, 23.68], [-3.26, 7.52, 22.72], [-2.93, 5.2, 21.82], [-3.25, 7.53, 20.93], [-4.55, 8.48, 20.05], [-4.27, 6.17, 19.21], [-6.54, 5.66, 31.23], [1.01, 2.41, 30.56], [-5.56, 7.05, 29.63], [0.03, 1.02, 28.75], [-0.3, 3.34, 27.85], [2.98, 5.2, 26.9], [-1.29, 1.95, 26.2], [1.01, 2.41, 24.37], [-6.54, 5.66, 23.67], [0.02, 1.01, 22.72], [-3.58, 9.85, 21.82], [0.02, 1.01, 20.92], [-1.3, 1.94, 20.04], [2.96, 5.23, 19.2], [-4.57, 8.45, 31.23], [2.98, 5.19, 30.56], [-3.59, 9.84, 29.63], [2.0, 3.8, 28.75], [1.67, 6.12, 27.85], [1.01, 2.41, 26.9], [0.68, 4.73, 26.2], [2.98, 5.2, 24.37], [-4.57, 8.45, 23.67], [2.0, 3.8, 22.72], [-5.55, 7.06, 21.81], [2.01, 3.82, 20.93], [0.67, 4.72, 20.06], [1.06, 2.39, 19.29], [-1.29, 1.94, 31.23], [-1.62, 4.27, 30.56], [-0.3, 3.34, 29.63], [-2.6, 2.87, 28.75], [-2.93, 5.2, 27.85], [0.35, 7.05, 26.9], [-3.91, 3.8, 26.2], [-1.61, 4.27, 24.37], [-1.29, 1.94, 23.67], [-2.6, 2.87, 22.72], [1.66, 6.12, 21.82], [-2.61, 2.86, 20.91], [-3.91, 3.8, 20.06], [0.31, 6.99, 19.23], [0.68, 4.73, 31.23], [0.35, 7.05, 30.56], [1.67, 6.12, 29.63], [-0.63, 5.66, 28.75], [-0.96, 7.98, 27.85], [-1.62, 4.27, 26.9], [-1.94, 6.59, 26.2], [0.36, 7.05, 24.37], [0.69, 4.73, 23.68], [-0.63, 5.66, 22.73], [-0.3, 3.33, 21.82], [-0.63, 5.66, 20.94], [-1.95, 6.59, 20.05], [-1.58, 4.28, 19.27]], "relaxed_positions_A": [[-3.94, 9.75, 7.17], [-3.94, 6.97, 7.17], [-1.97, 8.36, 7.17], [-1.97, 5.57, 7.17], [-1.97, 6.97, 9.14], [-1.97, 9.75, 9.14], [-3.94, 5.57, 9.14], [-3.94, 8.36, 9.14], [-3.94, 9.75, 11.11], [-3.94, 6.97, 11.11], [-1.97, 8.36, 11.11], [-1.97, 5.57, 11.11], [-1.95, 6.96, 13.09], [-1.96, 9.74, 13.1], [-3.93, 5.57, 13.08], [-3.92, 8.36, 13.08], [-3.92, 9.78, 15.08], [-3.93, 6.98, 15.04], [-1.96, 8.32, 15.1], [-1.95, 5.6, 15.06], [-1.95, 6.95, 17.3], [-1.93, 9.76, 17.01], [-3.9, 5.53, 16.92], [-3.92, 8.34, 17.03], [0.0, 4.18, 7.17], [0.0, 1.39, 7.17], [1.97, 2.79, 7.17], [-5.91, 5.57, 7.17], [-5.91, 6.97, 9.14], [1.97, 4.18, 9.14], [0.0, 0.0, 9.14], [0.0, 2.79, 9.14], [0.0, 4.18, 11.11], [0.0, 1.39, 11.11], [1.97, 2.79, 11.11], [-5.91, 5.57, 11.11], [-5.9, 6.97, 13.07], [1.99, 4.18, 13.08], [0.01, 0.0, 13.08], [0.01, 2.79, 13.07], [0.0, 4.21, 15.03], [0.03, 1.37, 15.06], [1.99, 2.81, 15.02], [-5.88, 5.58, 15.03], [-5.85, 7.03, 16.98], [2.08, 4.15, 17.02], [0.12, 0.04, 17.08], [0.05, 2.85, 16.87], [-3.94, 4.18, 7.17], [0.0, 6.97, 7.17], [-1.97, 2.79, 7.17], [1.97, 5.57, 7.17], [-1.97, 1.39, 9.14], [-1.97, 4.18, 9.14], [0.0, 5.57, 9.14], [0.0, 8.36, 9.14], [-3.94, 4.18, 11.11], [0.0, 6.97, 11.11], [-1.97, 2.79, 11.11], [1.97, 5.57, 11.11], [1.97, 6.96, 13.08], [-1.96, 4.17, 13.09], [0.01, 5.57, 13.08], [-3.94, 2.77, 13.07], [-3.92, 4.13, 15.01], [0.02, 6.94, 15.09], [-1.94, 2.72, 15.04], [1.99, 5.57, 15.09], [2.04, 7.09, 17.27], [-1.95, 4.16, 16.88], [0.1, 5.51, 17.12], [0.02, 8.39, 16.99], [-4.0, 3.82, 31.29], [-4.33, 6.15, 30.62], [-3.02, 5.22, 29.69], [-5.32, 4.75, 28.81], [-5.65, 7.08, 27.91], [-2.36, 8.93, 26.96], [-6.63, 5.68, 26.26], [-4.33, 6.15, 24.43], [-4.0, 3.83, 23.72], [-5.32, 4.76, 22.77], [-1.05, 8.01, 21.88], [-5.32, 4.77, 20.94], [-6.65, 5.68, 20.07], [-2.31, 8.92, 19.27], [-2.03, 6.61, 31.29], [-2.36, 8.93, 30.62], [-1.05, 8.0, 29.69], [-3.34, 7.54, 28.81], [-3.67, 9.86, 27.91], [-4.33, 6.15, 26.96], [-4.66, 8.47, 26.26], [-2.36, 8.93, 24.43], [-2.03, 6.61, 23.73], [-3.35, 7.54, 22.77], [-3.02, 5.22, 21.87], [-3.33, 7.55, 20.96], [-4.65, 8.48, 20.11], [-4.37, 6.21, 19.27], [-6.63, 5.68, 31.29], [0.92, 2.43, 30.62], [-5.65, 7.07, 29.69], [-0.06, 1.04, 28.81], [-0.39, 3.36, 27.91], [2.9, 5.22, 26.96], [-1.37, 1.97, 26.26], [0.93, 2.43, 24.43], [-6.63, 5.69, 23.72], [-0.06, 1.04, 22.76], [-3.67, 9.87, 21.87], [-0.08, 1.03, 20.93], [-1.38, 1.97, 20.05], [2.81, 5.18, 19.28], [-4.66, 8.47, 31.29], [2.89, 5.22, 30.62], [-3.67, 9.86, 29.69], [1.91, 3.83, 28.81], [1.58, 6.15, 27.91], [0.92, 2.43, 26.96], [0.6, 4.75, 26.26], [2.9, 5.22, 24.43], [-4.66, 8.47, 23.72], [1.9, 3.83, 22.77], [-5.65, 7.07, 21.86], [1.9, 3.83, 20.97], [0.56, 4.76, 20.08], [0.97, 2.42, 19.27], [-1.37, 1.97, 31.29], [-1.7, 4.29, 30.62], [-0.39, 3.36, 29.69], [-2.69, 2.9, 28.81], [-3.02, 5.22, 27.91], [0.27, 7.08, 26.96], [-4.0, 3.83, 26.26], [-1.7, 4.29, 24.43], [-1.37, 1.97, 23.72], [-2.69, 2.9, 22.76], [1.58, 6.15, 21.88], [-2.69, 2.9, 20.95], [-4.0, 3.85, 20.1], [0.24, 7.07, 19.34], [0.6, 4.75, 31.29], [0.27, 7.07, 30.62], [1.58, 6.15, 29.69], [-0.72, 5.68, 28.81], [-1.05, 8.01, 27.91], [-1.7, 4.29, 26.96], [-2.03, 6.61, 26.26], [0.27, 7.08, 24.43], [0.59, 4.75, 23.72], [-0.73, 5.68, 22.77], [-0.4, 3.36, 21.86], [-0.74, 5.68, 20.97], [-2.05, 6.61, 20.06], [-1.72, 4.31, 19.22]], "largest_force_eV_per_A": 0.445}, "notes_on_the_results": {"warnings": ["Relaxation hadn't settled in the joined cell (0.45 eV/Å)."]}, "run_times": ["structure search with the learned potential PET-MAD and D3 (156 atoms): 107 s on 16 vCPUs (AMD EPYC).", "r²SCAN+rVV10 relaxation of a slab in our DFT code, 5 runs (72 to 156 atoms): 147 to 6,801 s each on 16 vCPUs (AMD EPYC, Intel Xeon).", "r²SCAN+rVV10 single point of a slab in our DFT code (156 atoms): 4,610 s on 60 vCPUs (Intel Xeon).", "r²SCAN+rVV10 single point of a slab in our DFT code, 2 runs (72 to 84 atoms): 186 to 228 s each on 16 vCPUs (AMD EPYC, Intel Xeon)."]}